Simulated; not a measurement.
{"formula": "FeGa2Se2S2", "space_group": "C2", "property": "electric field gradients and quadrupole couplings", "method": {"name": "r²SCAN", "program": "dft", "known_error": "In our tests on 74 crystals, none a known magnet or with a U, 83 quadrupole couplings lay typically 10% from the measured ones, but small ones can be far off, and in four salts with nearly degenerate d orbitals Fe's Mössbauer splittings were mostly 1.6 to 3 times too large."}, "notes": ["The gradients are for atoms at rest. Vzz is the tensor's principal value of largest size. A coupling is the size of eQVzz/h, for the isotope's tabulated quadrupole moment Q (Stone, IAEA, INDC(NDS)-0833, 2021). A site's number counts its element's sites in the structure's order.", "The gradients are those of the magnetic state, whose order, uneven filling of the orbitals or slight distortion can give a site a gradient or an asymmetry that the structure's symmetry forbids. Where it makes a site's atoms differ, the largest is given. An NQR line leaves out the hyperfine field of that order, which would split it.", "The remaining notes are on the crystal's structure and ground state.", "r²SCAN can choose the wrong magnetic order, or give one to a crystal that really has none."], "caution": "The crystal's structure or ground state is in some doubt; see the notes after the results.", "structure": {"cell": {"a": 7.714, "b": 10.479, "c": 5.458, "beta": 133.68}, "sites": [["Fe", "2a", 0, 0, 0], ["Ga", "2a", 0, 0.492, 0], ["Ga", "2b", 0, 0.7375, 0.5], ["Se", "4c", 0.2355, 0.359, 0.4987], ["S", "4c", 0.2394, 0.6184, 0.9896]], "relaxed_in": "r²SCAN", "starting_structure": "a calculated one from the Open Quantum Materials Database"}, "values": {"sites": {"Fe": {"Vzz_1e21_V_per_m2": 13.1, "asymmetry": 0.78}, "Ga1": {"Vzz_1e21_V_per_m2": -0.69, "asymmetry": 0.23, "Vzz_axis": "at 61° to its shortest bond (to S)", "isotope": "69Ga", "quadrupole_coupling_size_MHz": 2.86, "highest_NQR_line_MHz": 1.44}, "Ga2": {"Vzz_1e21_V_per_m2": -0.27, "asymmetry": 0.53, "Vzz_axis": "at 85° to its shortest bond (to S)", "isotope": "69Ga", "quadrupole_coupling_size_MHz": 1.13, "highest_NQR_line_MHz": 0.588}, "Se": {"Vzz_1e21_V_per_m2": -20.7, "asymmetry": 0.63}, "S": {"Vzz_1e21_V_per_m2": -9.69, "asymmetry": 0.65, "isotope": "33S", "quadrupole_coupling_size_MHz": 16.3, "highest_NQR_line_MHz": 8.69}}}, "ground_state": {"method": "r²SCAN", "program": "dft", "energy_above_hull_meV_per_atom": 18, "magnetic_order": "antiferromagnetic"}, "notes_on_the_results": {"notes": ["By Löwdin's projections, Ga1's p orbital along the axis of Vzz holds 0.58 electrons, and the two across it 0.56 each on average; Ga2's p orbital along the axis of Vzz holds 0.58 electrons, and the two across it 0.57 each on average. These counts move charge from anions to cations, so they compare only between sites with like neighbours, and to about 0.03 electron. In our tests an imbalance of under 0.2 electron followed the gradient poorly.", "The remaining notes are on the crystal's structure and ground state.", "Without a U, the gap in r²SCAN of a compound with moments on an open d shell can be several times too narrow."]}, "run_times": {"this_property": ["r²SCAN single point with electric field gradients (14 atoms, 128 k-points, spin-polarised): 80 s on 16 vCPUs (AMD EPYC).", "r²SCAN single point (14 atoms, 128 k-points, spin-polarised): 92 s on 16 vCPUs (AMD EPYC).", "Together these used 46 vCPU-minutes."]}}